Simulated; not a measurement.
{"formula": "NbMoSe5", "space_group": "P2_1/m", "property": "band gap", "method": {"name": "HSE06, without phonons or spin–orbit coupling", "program": "dft", "known_error": "In our tests HSE06 closed several narrow gaps, of up to 0.3 eV, and an optical one of 0.75 eV. A zero can also be false where the real crystal has a lower symmetry."}, "notes": ["The calculation keeps the crystal's symmetry, so it could miss a gap that needs orbitals or charges to order, or atoms to pair."], "values": {"band_gap_eV": 0.0}, "structure": {"cell": {"a": 9.414, "b": 3.446, "c": 10.261, "beta": 113.05}, "sites": [["Nb", "2e", 0.2181, 0.25, 0.1359], ["Mo", "2e", 0.9604, 0.25, 0.5898], ["Se", "2e", 0.2496, 0.25, 0.4113], ["Se", "2e", 0.5525, 0.25, 0.7423], ["Se", "2e", 0.6621, 0.25, 0.9897], ["Se", "2e", 0.8256, 0.25, 0.3277], ["Se", "2e", 0.9923, 0.25, 0.8626]], "relaxed_in": "r²SCAN+rVV10", "starting_structure": "a guess, made by putting other elements into another crystal's structure, and relaxing or resizing it with learned potentials"}, "ground_state": {"method": "r²SCAN+rVV10", "program": "dft", "energy_above_hull_meV_per_atom": 61, "band_gap_eV": 0.0, "magnetic_order": "none"}, "run_times": {"this_property": ["HSE06 single point with band energies (14 atoms, 70 k-points, bands at 11 k-points): 81 s on 16 vCPUs (Intel Xeon).", "HSE06 single point (14 atoms, 70 k-points): 80 s on 16 vCPUs (Intel Xeon).", "Together these used 43 vCPU-minutes."]}}